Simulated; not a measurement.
{"formula": "Ti3PN2", "space_group": "P6_3/mmc", "property": "Bader charges", "method": {"name": "r²SCAN, with Bader's analysis of the density", "program": "our DFT code", "known_error": "In our tests on over 100 crystals, our DFT code's and VASP's mean charges of an element differed by 0.01 e in the median, and by about 0.3 e at most, in perchlorates, where our DFT code's match a calculation with all the electrons."}, "notes": ["Sites are numbered by element in the order of the structure's list, and are given only where an element's atoms differ by 0.05 e or more.", "A Bader charge is not an oxidation state: in a salt it's usually smaller, and in an alloy it also counts how the atoms share the space.", "Our own script averages the atoms' charges, and gives any maximum of the density on a bond between two like atoms of a non-metal or metalloid to those atoms.", "Electrons between the atoms, as in an electride, count as an atom's unless the density has a maximum there."], "structure": {"cell": {"a": 3.093, "c": 16.228}, "sites": [["Ti", "2a", 0, 0, 0], ["Ti", "4f", "1/3", "2/3", 0.1434], ["P", "2b", 0, 0, 0.25], ["N", "4f", "1/3", "2/3", 0.5743]], "relaxed_in": "r²SCAN", "starting_structure": "a calculated one from the Open Quantum Materials Database"}, "values": {"mean_charges_e": {"Ti": 1.68, "P": -1.36, "N": -1.84}, "charges_of_unlike_sites_e": {"Ti1": 1.79, "Ti2": 1.63}, "mean_basin_volumes_Å3": {"Ti": 8.4, "P": 18.7, "N": 11.7}}, "ground_state": {"method": "r²SCAN", "program": "our DFT code", "energy_above_hull_meV_per_atom": 88, "magnetic_order": "none"}, "run_times": {"this_property": ["Our DFT code, r²SCAN single point with Bader charges (12 atoms, 768 k-points): 24 s on 4 vCPUs (Intel Xeon)."]}}